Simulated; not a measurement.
{"formula": "NiTa2O6", "space_group": "P321", "property": "phonon spectrum", "method": {"name": "harmonic phonons by finite displacements in r²SCAN+U", "program": "The DFT code for the forces and phonopy 4.13 for the interpolation, with our own scripts for the force constants and sums", "known_error": "In our tests of r²SCAN on magnetic insulators, mostly with a U, the highest optical frequency at Γ, without any longitudinal shift, was typically 1% from the measured one and at worst 35% (17 crystals), and the entropy, which lacks the spins' part, up to 22% too low (4)."}, "notes": ["The force constants are from frozen waves at 4 distinct wavevectors, on a superlattice that is at least 9 Å across.", "Its magnetic state has less symmetry than its space group, as has any distortion that comes with it, which can split modes, and where it makes two kinds of one named point, the softer is listed.", "The LO–TO splitting is from Born charges and ε∞ found by perturbation theory with PBEsol+U, on the crystal as relaxed in PBEsol+U, with a U of 6.2 eV on Ni, so the longitudinal modes and the highest frequency are less sure than the rest.", "On a superlattice under 10 Å across the displacements may be off by 5% or more, since it has few of the long waves on which they rest.", "The sums over the modes are given whether or not the crystal survives to each temperature, and leave out anharmonicity, thermal expansion and the spins' part.", "The forces are those of its calculated ferrimagnetic order at 0 K.", "An instability between the calculated wavevectors could be missed, as could a weak one to a uniform strain.", "The Debye temperature is that of a Debye spectrum with the same mean frequency, and can lie far from the usual one, which rests on the sound waves.", "The dispersion's lines are in the reciprocal axes of the conventional cell, and run from Γ up to the wave that doubles the primitive cell. A point with * is interpolated, which is least sure for the lowest branches, and can make a real mode imaginary. At ζ = 0 the longitudinal modes have their shift for that direction. On a superlattice under 10 Å across, a low mode with * can be off by half or more, as one was in our test of HfVGe. The moments make some equivalent directions unlike. Each line is only one of those, and its indices don't say which.", "The values leave out spin–orbit coupling.", "The remaining notes are on the crystal's structure and ground state.", "In our tests on oxides of divalent Mn or Ni, the gap in r²SCAN with a U was mostly too narrow, by up to 1.8 eV.", "With spin–orbit coupling a gap in r²SCAN+U is usually too narrow, so it needn't be nearer the real one than the gap without.", "r²SCAN+U can choose the wrong magnetic order, or give one to a crystal that really has none."], "caution": "The crystal's structure or ground state is in some doubt; see the notes after the results.", "structure": {"cell": {"a": 8.646, "c": 4.571}, "sites": [["Ni", "1a", 0, 0, 0], ["Ni", "2d", "1/3", "2/3", 0.4952], ["Ta", "3e", 0.6376, 0, 0], ["Ta", "3f", 0.3034, 0, 0.5], ["O", "6g", 0.1021, 0.5427, 0.7385], ["O", "6g", 0.1103, 0.8796, 0.7643], ["O", "6g", 0.2118, 0.7793, 0.2572]], "relaxed_in": "r²SCAN+U (U = 2.4 eV on Ni)", "starting_structure": "a calculated one from the Alexandria database"}, "values": {"has_imaginary_modes": false, "highest_frequency_cm-1": 887, "optical_frequencies_at_gamma_cm-1": [65, 95, 117, 117, 123, 123, 135, 144, 144, 151, 151, 161, 176, 197, 197, 220, 222, 228, 228, 230, 243, 243, 249, 252, 252, 258, 258, 269, 269, 294, 296, 298, 298, 304, 304, 332, 353, 356, 356, 379, 379, 389, 389, 395, 408, 408, 412, 418, 433, 433, 434, 434, 456, 458, 458, 467, 467, 472, 476, 512, 533, 536, 536, 579, 579, 592, 630, 631, 631, 637, 637, 679, 701, 829, 829, 840, 840, 887], "frequencies_at_zone_boundary_cm-1": {"M": [57, 65, 77, 82, 88, 109, 119, 120, 125, 136, 140, 142, 154, 157, 172, 179, 183, 186, 193, 203, 216, 232, 238, 240, 246, 253, 255, 258, 262, 270, 281, 287, 288, 293, 298, 298, 313, 317, 326, 354, 358, 366, 376, 377, 391, 404, 404, 414, 414, 423, 429, 433, 439, 442, 443, 449, 453, 461, 470, 472, 491, 506, 507, 514, 536, 547, 588, 591, 604, 620, 624, 631, 671, 673, 689, 799, 801, 813, 856, 870, 872], "L": [74, 82, 86, 96, 97, 105, 122, 125, 128, 135, 140, 148, 153, 156, 160, 180, 189, 194, 205, 207, 216, 241, 242, 245, 249, 257, 261, 276, 281, 285, 290, 297, 299, 299, 313, 316, 325, 332, 338, 341, 344, 351, 361, 371, 377, 384, 391, 398, 403, 405, 410, 419, 428, 429, 434, 450, 455, 460, 466, 483, 485, 490, 500, 507, 518, 552, 566, 575, 601, 608, 619, 626, 659, 673, 690, 822, 826, 827, 850, 855, 857], "A": [77, 77, 91, 91, 107, 113, 119, 119, 126, 126, 134, 154, 154, 164, 170, 170, 181, 190, 202, 210, 212, 212, 218, 253, 253, 261, 261, 280, 280, 288, 294, 298, 298, 319, 319, 319, 327, 331, 331, 334, 334, 342, 342, 375, 375, 386, 386, 403, 412, 416, 416, 417, 432, 453, 453, 453, 459, 459, 473, 475, 486, 486, 492, 492, 497, 557, 559, 559, 606, 606, 644, 645, 645, 648, 703, 825, 825, 845, 845, 852, 856]}, "dispersion_cm-1": {"(ζ, 0, 0)": {"ζ = 0": [0, 0, 0, 65, 95, 117, 117, 123, 123, 135, 144, 145, 151, 151, 161, 176, 197, 197, 220, 222, 228, 230, 238, 243, 247, 249, 252, 253, 258, 259, 269, 269, 294, 296, 298, 302, 304, 332, 351, 353, 356, 379, 379, 389, 389, 395, 404, 408, 412, 412, 418, 433, 433, 434, 436, 456, 458, 458, 467, 472, 476, 491, 512, 533, 536, 555, 579, 592, 610, 630, 631, 635, 637, 679, 701, 775, 829, 830, 840, 840, 887], "ζ = 1/4*": [35, 43, 64, 68, 90, 117, 119, 121, 122, 131, 136, 140, 153, 163, 173, 182, 186, 190, 204, 208, 225, 233, 237, 244, 245, 248, 254, 256, 259, 265, 276, 278, 293, 293, 298, 301, 309, 321, 340, 354, 356, 372, 377, 383, 392, 401, 403, 409, 416, 419, 423, 431, 432, 438, 444, 452, 456, 460, 469, 474, 480, 496, 510, 525, 537, 552, 583, 590, 614, 614, 628, 635, 653, 677, 697, 783, 818, 820, 850, 853, 883], "ζ = 1/2": [57, 65, 77, 82, 88, 109, 119, 120, 125, 136, 140, 142, 154, 157, 172, 179, 183, 186, 193, 203, 216, 232, 238, 240, 246, 253, 255, 258, 262, 270, 281, 287, 288, 293, 298, 298, 313, 317, 326, 354, 358, 366, 376, 377, 391, 404, 404, 414, 414, 423, 429, 433, 439, 442, 443, 449, 453, 461, 470, 472, 491, 506, 507, 514, 536, 547, 588, 591, 604, 620, 624, 631, 671, 673, 689, 799, 801, 813, 856, 870, 872]}, "(ζ, ζ, 0)": {"ζ = 0": [0, 0, 0, 65, 95, 117, 117, 123, 123, 135, 144, 145, 151, 151, 161, 176, 197, 197, 220, 222, 228, 230, 238, 243, 247, 249, 252, 253, 258, 259, 269, 269, 294, 296, 298, 302, 304, 332, 351, 353, 356, 379, 379, 389, 389, 395, 404, 408, 412, 412, 418, 433, 433, 434, 436, 456, 458, 458, 467, 472, 476, 491, 512, 533, 536, 555, 579, 592, 610, 630, 631, 635, 637, 679, 701, 775, 829, 830, 840, 840, 887], "ζ = 1/3*": [62, 74, 74, 85, 95, 95, 126, 126, 127, 132, 139, 139, 161, 161, 169, 178, 179, 179, 201, 201, 207, 238, 238, 238, 246, 249, 249, 265, 267, 267, 281, 289, 289, 296, 297, 297, 312, 320, 320, 356, 356, 365, 382, 386, 386, 399, 399, 410, 425, 425, 429, 437, 437, 443, 446, 446, 449, 467, 468, 468, 498, 508, 508, 510, 540, 540, 584, 597, 597, 619, 619, 642, 673, 678, 678, 802, 803, 803, 867, 867, 869], "ζ = 1/2": [57, 65, 77, 82, 88, 109, 119, 120, 125, 136, 140, 142, 154, 157, 172, 179, 183, 186, 193, 203, 216, 232, 238, 240, 246, 253, 255, 258, 262, 270, 281, 287, 288, 293, 298, 298, 313, 317, 326, 354, 358, 366, 376, 377, 391, 404, 404, 414, 414, 423, 429, 433, 439, 442, 443, 449, 453, 461, 470, 472, 491, 506, 507, 514, 536, 547, 588, 591, 604, 620, 624, 631, 671, 673, 689, 799, 801, 813, 856, 870, 872]}, "(0, 0, ζ)": {"ζ = 0": [0, 0, 0, 69, 95, 117, 117, 123, 123, 141, 144, 144, 151, 151, 176, 191, 197, 197, 222, 223, 228, 228, 240, 243, 243, 252, 252, 258, 258, 269, 269, 294, 295, 298, 298, 304, 304, 332, 352, 353, 356, 356, 379, 379, 389, 389, 395, 408, 408, 418, 418, 433, 433, 434, 434, 456, 458, 458, 467, 467, 476, 499, 533, 536, 536, 569, 579, 579, 630, 631, 631, 637, 637, 679, 697, 809, 829, 829, 840, 840, 887], "ζ = 1/4*": [62, 70, 88, 89, 102, 106, 108, 113, 116, 139, 142, 147, 154, 158, 171, 172, 184, 189, 205, 217, 220, 222, 232, 245, 253, 255, 266, 272, 274, 283, 284, 285, 293, 295, 309, 311, 313, 328, 331, 343, 362, 372, 372, 378, 381, 388, 390, 404, 411, 414, 416, 425, 434, 442, 446, 447, 452, 468, 469, 472, 477, 497, 502, 510, 531, 554, 561, 568, 610, 625, 631, 645, 651, 657, 707, 817, 823, 832, 837, 858, 879], "ζ = 1/2": [77, 77, 91, 91, 107, 113, 119, 119, 126, 126, 134, 154, 154, 164, 170, 170, 181, 190, 202, 210, 212, 212, 218, 253, 253, 261, 261, 280, 280, 288, 294, 298, 298, 319, 319, 319, 327, 331, 331, 334, 334, 342, 342, 375, 375, 386, 386, 403, 412, 416, 416, 417, 432, 453, 453, 453, 459, 459, 473, 475, 486, 486, 492, 492, 497, 557, 559, 559, 606, 606, 644, 645, 645, 648, 703, 825, 825, 845, 845, 852, 856]}}, "density_of_states": {"bin_width_cm-1": 50, "percent_of_modes": [0, 5, 9, 8, 8, 12, 8, 8, 11, 9, 4, 4, 4, 3, 0, 0, 4, 3]}, "mean_frequency_cm-1": 376, "mean_frequency_by_element_cm-1": {"Ni": 229, "Ta": 177, "O": 467}, "debye_temperature_of_the_mean_frequency_K": 721, "widest_gap_cm-1": 68, "branch_groups": [{"branches": 75, "range_cm-1": [0, 707], "kinetic_energy_percent": {"O": 64, "Ta": 24, "Ni": 12}}, {"branches": 6, "range_cm-1": [775, 887], "kinetic_energy_percent": {"O": 97}}], "zero_point_energy_meV_per_atom": 69.9, "vibrational_free_energy_meV_per_atom": {"50 K": 70, "100 K": 69, "200 K": 61, "298 K": 45, "600 K": -36, "1000 K": -200}, "vibrational_entropy_J_per_K_mol_atoms": {"50 K": 1.0, "100 K": 4.0, "200 K": 11.4, "298 K": 18.1, "600 K": 32.9, "1000 K": 45.0}, "isochoric_heat_capacity_J_per_K_mol_atoms": {"50 K": 2.3, "100 K": 7.0, "200 K": 14.6, "298 K": 18.7, "600 K": 23.0, "1000 K": 24.2}, "isochoric_specific_heat_at_298_K_J_per_g_K": 0.326, "mean_on_site_force_constant_N_per_m": {"Ni": 205, "Ta": 482, "O": 236}, "rms_displacement_along_one_axis_at_298_K_Å": {"Ni": 0.063, "Ta": 0.054, "O": 0.069}, "rms_displacement_along_one_axis_at_0_K_Å": {"Ni": 0.038, "Ta": 0.027, "O": 0.052}, "rms_displacement_by_axis_at_298_K_Å": {"Ni": {"c": 0.069, "perpendicular to c": 0.06}, "Ta": {"c": 0.052, "perpendicular to c": 0.055}, "O": {"c": 0.07, "perpendicular to c": 0.069}}}, "ground_state": {"method": "r²SCAN+U", "program": "dft", "energy_above_hull_meV_per_atom": 0, "magnetic_order": "ferrimagnetic", "kind_of_order_is_decided_in_this_method": false}, "notes_on_the_results": {"notes": ["The optical frequencies at Γ are without the shift of the longitudinal modes, which takes none above the highest.", "The zone's boundary is listed only where a wave doubles the cell. The softest mode there has 92% of its kinetic energy on Ta, and moves the atoms mostly perpendicular to c. Ta moves furthest.", "The remaining notes are on the crystal's structure and ground state.", "The magnetic order is undecided, since the lowest states are too close to rank with confidence.", "The gap depends on the order: in r²SCAN+U and on the same k-points, another state, with opposed spins and no net moment, has a gap that is 0.12 eV wider."]}, "run_times": {"this_property": ["r²SCAN+U single point, 244 runs (spin-polarised): from 26 s (27 atoms, 72 k-points) to 4.1 min (54 atoms, 36 k-points) on 16 vCPUs, summing to 6.8 h.", "PBEsol+U single point (27 atoms, 36 k-points, spin-polarised): 42 s on 4 vCPUs (AMD EPYC).", "PBEsol+U single point (27 atoms, 180 k-points, spin-polarised): 50 s on 16 vCPUs (AMD EPYC).", "PBEsol+U relaxation (27 atoms, 36 k-points, spin-polarised, 5 steps): 19 s on 16 vCPUs (AMD EPYC).", "PBEsol+U single point with band energies, 3 runs (27 atoms, 180 k-points, spin-polarised): from 42 s (bands at 38 k-points) to 50 s (bands at 61 k-points) on 16 vCPUs (AMD EPYC), summing to 2.3 min.", "PBEsol+U DFPT permittivity and Born charges with their ground state (27 atoms, 36 k-points, 6×6×6 k-mesh for the field's response in a reduced basis, spin-polarised): 4.9 min on 32 vCPUs (AMD EPYC).", "phonopy, phonon spectrum and thermal properties from given force constants (27 atoms): 14 s on 4 vCPUs (AMD EPYC).", "phonopy, phonon density of states from given force constants (27 atoms): 7 s on 4 vCPUs (AMD EPYC).", "phonopy, phonon dispersion from given force constants (27 atoms): 2 s on 4 vCPUs (AMD EPYC).", "Together these used 112 vCPU-hours."]}}